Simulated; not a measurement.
{"formula": "C14H10ClNO2", "space_group": "Cc", "property": "band gap", "method": {"name": "HSE06, without phonons or spin–orbit coupling, but for the values that name the coupling", "program": "dft", "known_error": ""}, "notes": ["HSE06's band edges were sought on its k-mesh, at points where the ground state's bands lie at or near their edges, and where its own levels pointed to a narrower gap. So a place that symmetry doesn't fix is usually taken from those bands, and is only rough.", "Coordinates of k are in the reciprocal axes of the conventional cell."], "structure": {"cell": {"a": 9.196, "b": 22.245, "c": 6.911, "beta": 124.13}, "sites": [["C", "4a", 0, 0.0019, 0], ["C", "4a", 0.0026, 0.0641, 0.9892], ["C", "4a", 0.1443, 0.2727, 0.0394], ["C", "4a", 0.151, 0.324, 0.7398], ["C", "4a", 0.172, 0.0212, 0.5693], ["C", "4a", 0.1786, 0.084, 0.0475], ["C", "4a", 0.2011, 0.4961, 0.3734], ["C", "4a", 0.2033, 0.4334, 0.3626], ["C", "4a", 0.2238, 0.2822, 0.9204], ["C", "4a", 0.3505, 0.4705, 0.9433], ["C", "4a", 0.3547, 0.4023, 0.4217], ["C", "4a", 0.4205, 0.1523, 0.2981], ["C", "4a", 0.4963, 0.1949, 0.4795], ["C", "4a", 0.502, 0.1435, 0.1794], ["H", "4a", 0.0807, 0.4815, 0.8252], ["H", "4a", 0.0836, 0.4089, 0.3055], ["H", "4a", 0.1729, 0.1025, 0.8967], ["H", "4a", 0.1947, 0.24, 0.1783], ["H", "4a", 0.2109, 0.3318, 0.6446], ["H", "4a", 0.2496, 0.1163, 0.3692], ["H", "4a", 0.3412, 0.2573, 0.9701], ["H", "4a", 0.3504, 0.4219, 0.9508], ["H", "4a", 0.3553, 0.3536, 0.4111], ["H", "4a", 0.4486, 0.1108, 0.0391], ["O", "4a", 0.2239, 0.0728, 0.6009], ["O", "4a", 0.2748, 0.0255, 0.0942], ["N", "4a", 0.2672, 0.1233, 0.2383], ["Cl", "4a", 0.399, 0.2085, 0.6307]], "relaxed_in": "r²SCAN+rVV10", "starting_structure": "a measured one from the Crystallography Open Database"}, "values": {"band_gap_eV": 3.84, "gap_type": "indirect", "valence_top_at": "zone-boundary point k = (0.5, 0.5, −0.5)", "conduction_bottom_at": "zone-boundary point k = (0, 1, 0)", "least_direct_gap_eV": 3.87, "least_direct_gap_at": "near k = (0.29, 1, −0.37)", "band_gap_with_spin_orbit_eV": 3.84}, "ground_state": {"method": "r²SCAN+rVV10", "program": "dft", "energy_above_hull_meV_per_atom": 254, "band_gap_eV": 3.01, "magnetic_order": "none"}, "notes_on_the_results": {"notes": ["Spin–orbit coupling doesn't change the gap in r²SCAN on this structure, and so is taken not to change HSE06's.", "The remaining notes are on the crystal's structure and ground state.", "Its volume ends 6% smaller than in the measured structure from which it began. The calculation leaves out thermal and zero-point expansion."]}, "run_times": {"this_property": ["HSE06 single point with band energies (56 atoms, 12 k-points, bands at 4 k-points): 84 s on 16 vCPUs (Intel Xeon).", "r²SCAN single point, 2 runs (56 atoms): 23 s (20 k-points) and 34 s (80 k-points) on 16 vCPUs (Intel Xeon).", "r²SCAN single point with band energies, 2 runs (56 atoms, 20 k-points): 25 s (bands at 48 k-points) and 34 s (bands at 63 k-points) on 16 vCPUs (AMD EPYC).", "r²SCAN+SOC single point with band energies (56 atoms, 20 k-points, with a search for the band edges over many further k-points): 2.7 min on 16 vCPUs (Intel Xeon).", "Together these used 97 vCPU-minutes.", "Of these, the runs added for a study of the band edges with spin–orbit coupling (methods run: r²SCAN, r²SCAN+SOC) used 74 vCPU-minutes.", "A calculation may also rest on runs that weren't added for it."]}}